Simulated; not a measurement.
{"formula": "CrSbO2F6", "space_group": "P-1", "property": "refractive index and optical absorption", "method": {"name": "r²SCAN+U+rVV10 by independent particles, moved to HSE06's gap, without excitons, local fields, phonons or spin–orbit coupling", "program": "dft", "known_error": "We have no test on magnets, and in our tests on 54 other crystals with direct gaps over 1.2 eV, it missed the refractive index measured below the gap by 3% on average."}, "notes": ["The onsets share the error of HSE06's gap. In our tests on 44 magnetic insulators of 3d metals, HSE06 missed the measured gap, mostly an edge of absorption, by 0.7 eV on average, and was usually too wide.", "The remaining notes are on the crystal's structure and ground state.", "In our tests on five chlorides and bromides, the gap in r²SCAN with a U was up to 1.5 eV too narrow. We have tested no fluoride, whose gap may be several eV too narrow.", "r²SCAN+U+rVV10 can choose the wrong magnetic order, or give one to a crystal that really has none."], "caution": "Some of these results are doubtful; see the notes after them.", "values": {"refractive_index_at_long_wavelengths": 1.77, "electronic_permittivity": 3.15, "refractive_index_at_589_nm": 1.82, "refractive_index_at_589_nm_by_polarisation": {"at 33° from c": 1.76, "at 47° from b": 1.82, "at 45° from b": 1.89}, "birefringence_at_long_wavelengths": 0.102, "birefringence_at_589_nm": 0.127, "abbe_number": 18, "onset_of_direct_absorption_at_1_per_μm_eV": 2.82, "onset_above_band_gap_eV": 0.01, "onset_of_direct_absorption_at_10_per_μm_eV": 4.15, "direct_absorption_at_589_nm_per_μm": 0, "efficiency_of_an_ideal_solar_cell_0.5_μm_thick_by_direct_absorption_percent": 2.9}, "structure": {"cell": {"a": 5.652, "b": 6.658, "c": 7.166, "alpha": 87.32, "beta": 68.91, "gamma": 89.77}, "sites": [["Cr", "2i", 0.1748, 0.2181, 0.2169], ["Sb", "2i", 0.3907, 0.756, 0.2575], ["O", "2i", 0.1537, 0.9646, 0.2217], ["O", "2i", 0.4576, 0.2746, 0.0382], ["F", "2i", 0.018, 0.7083, 0.908], ["F", "2i", 0.1438, 0.5591, 0.258], ["F", "2i", 0.2218, 0.7775, 0.5394], ["F", "2i", 0.2312, 0.2423, 0.4334], ["F", "2i", 0.3716, 0.0434, 0.7551], ["F", "2i", 0.3998, 0.4466, 0.7075]], "relaxed_in": "r²SCAN+U+rVV10 (U = 1 eV on Cr)", "starting_structure": "a calculated one from the Open Quantum Materials Database"}, "ground_state": {"method": "r²SCAN+U+rVV10", "program": "dft", "energy_above_hull_meV_per_atom": 132, "magnetic_order": "antiferromagnetic"}, "notes_on_the_results": {"notes": ["Every transition is moved up by 1.74 eV, which makes the least direct gap 2.82 eV, as in HSE06. That is also its band gap, to within 0.02 eV.", "The transition across r²SCAN+U+rVV10's least direct gap is forbidden or nearly so: its Kane energy 2|p|²/m is under 0.01 eV. No transition at that point up to 3.0 eV higher has a mean Kane energy of 1 eV.", "Some polarisation reaches 1 per μm at 2.82 eV, and each has done so by 4.48 eV. But they don't all reach it at once until 4.69 eV.", "Up to 10 eV, the mean ε₂, smoothed, has peaks of 2.0 at 4.7 eV, 2.4 at 5.8 eV and 3.4 at 9.1 eV.", "Sunlight (AM1.5G) offers 3.0 mA/cm² above the band gap of 2.81 eV, of which a film 500 nm thick on a mirror, with no reflection at its front, absorbs 1.3. With only the radiative loss of a perfect absorber with that gap, a film's efficiency would be 2.9%. That is as uncertain as the absorption near the edge.", "The shift exceeds the gap that it corrects, so the strength of the absorption near the edge is uncertain. Where that absorption is strong, the index is uncertain too, even at long wavelengths. In a magnet one shift for all transitions is crude, and those within an ion's own shell, which colour many such crystals, are missing. Local fields would lower the index and the absorption most for light polarised perpendicular to its layers. In our tests on four layered semiconductors, that index less the one within the layers was 0.2 to 0.6 too high, so a large birefringence may be half the real one, and a small one many times too small or of the wrong sign. If p, d or f levels of Sb form a band edge, spin–orbit coupling mixes them, which can brighten a weak or forbidden transition, though not one that parity forbids, and can shrink the spread between polarisations."]}, "run_times": {"this_property": ["HSE06 single point (40 atoms, 18 k-points, spin-polarised): 14 min on 32 vCPUs (AMD EPYC).", "r²SCAN+U+rVV10 single point with independent-particle optics, 2 runs (40 atoms, 80 k-points, spin-polarised): 2.2 min (1 k-point for the optics, 70 empty bands) and 71 min (132 empty bands) on 16 vCPUs (Intel Xeon).", "Together these used 27 vCPU-hours."]}}